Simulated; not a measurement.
{"formula": "Fe2NbAl", "space_group": "Fm-3m", "property": "infrared spectrum", "method": {"name": "r²SCAN, from the harmonic vibrations at Γ and the Born charges", "program": "dft", "known_error": "In our tests of r²SCAN on 200 measured infrared and Raman lines of 41 crystals, half of the frequencies were within 1.6% and nine in ten within 7%, soft ones worst, but no intensity was compared with a measurement."}, "notes": ["By symmetry, the optical modes are T2g, seen in Raman spectra alone; and 2T1u, seen in infrared spectra alone.", "The lines are at their harmonic, transverse frequencies. Stability away from Γ wasn't calculated. Intensities are areas, averaged over directions and for a mole of the formula as it's written. A relative one has the largest as 100, and is null where symmetry forbids the line. Only the main shares of the kinetic energy are given.", "The remaining notes are on the crystal's structure and ground state.", "r²SCAN puts the magnetic metals Cr, Fe and Co too low in energy beside many of their compounds, so one that has been made can seem unstable, most of all where that element is among its competing phases.", "In an intermetallic compound, boride, carbide or silicide of a transition metal, the gap in r²SCAN can be too wide as well as too narrow."], "values": {"infrared_active_lines": 2, "strongest_line_cm-1": 245, "its_intensity_km_per_mol": 4076, "total_intensity_km_per_mol": 5309, "highest_polar_longitudinal_frequency_cm-1": 383, "lines": [{"frequency_cm-1": 245, "symmetry": "T1u", "relative_intensity": 100, "raman_active": false, "kinetic_energy": "Nb 56%, Fe 43%"}, {"frequency_cm-1": 297, "symmetry": "T2g", "relative_intensity": null, "raman_active": true, "kinetic_energy": "Fe 100%"}, {"frequency_cm-1": 348, "symmetry": "T1u", "relative_intensity": 30, "raman_active": false, "kinetic_energy": "Al 88%"}]}, "structure": {"cell": {"a": 5.875}, "sites": [["Fe", "8c", 0.25, 0.25, 0.25], ["Nb", "4a", 0, 0, 0], ["Al", "4b", 0.5, 0.5, 0.5]], "relaxed_in": "r²SCAN", "starting_structure": "a calculated one from the Open Quantum Materials Database"}, "ground_state": {"method": "r²SCAN", "program": "dft", "energy_above_hull_meV_per_atom": 18, "magnetic_order": "none"}, "notes_on_the_results": {"notes": ["The Born charges, as means over directions and each element's atoms, are −5.10 for Fe, 7.38 for Nb and 2.82 for Al. A flat surface's strongest phonon polariton, at which the permittivity is −1, lies at 382 cm⁻¹, and most of its motion is that of lines of higher frequency than the one at 245 cm⁻¹."]}, "run_times": {"this_property": ["r²SCAN DFPT Γ-point phonons, permittivity and Born charges with their ground state (4 atoms, 9×9×9 k-mesh, 13×13×13 k-mesh for the density and further k-points of its own for the field's response): 35 s on 4 vCPUs (AMD EPYC)."]}}